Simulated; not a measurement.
{"formula": "Ba3Au2P4", "space_group": "C2/m", "property": "relaxed structure and formation energy", "method": {"name": "r²SCAN+rVV10", "program": "dft"}, "notes": ["A learned potential took the relaxation's first steps, and DFT finished it. No distortion of lower symmetry was looked for, except any that an order of spins or orbitals brings, so the crystal may be unstable against one.", "The values with spin–orbit coupling rest on a further run, with no atom moved. All the others leave it out.", "The hull is built from a list of measured and predicted phases of these elements, in the same method. Most of those were relaxed by a learned potential and then loosely by DFT, which in a few left the potential's cell as it was.", "In our tests the cohesive energies of 22 transition metals missed by 0.4 eV per atom on average, and a compound carries its elements' errors in proportion.", "The states at the Fermi level are averaged over about 0.1 eV.", "A label such as Ba1 counts that element's sites, in the structure's order.", "The formation energy is relative to bcc Ba, fcc Au and black P (measured enthalpies usually start from red P or else from white P, which lies higher).", "Our list of phases has no other structure of this formula, so none was compared."], "values": {"formation_energy_eV_per_atom": -0.943, "energy_above_hull_meV_per_atom": 88, "cohesive_energy_eV_per_atom": 4.11, "band_gap_eV": 0.0, "states_at_fermi_level_per_eV_per_atom": 0.36, "unenhanced_sommerfeld_coefficient_mJ_per_K2_per_mol_of_atoms": 0.86, "density_g_per_cm3": 6.96, "volume_Å3_per_atom": 24.66, "magnetic_order": "none", "formation_energy_with_spin_orbit_eV_per_atom": -0.949, "band_gap_with_spin_orbit_eV": 0.0, "states_at_fermi_level_with_spin_orbit_per_eV_per_atom": 0.35, "dimensions_of_bonding": 3, "is_polar": false, "nearest_neighbours_Å": {"P–P": 2.29, "Au–P": 2.46, "Ba–P": 3.22}, "neighbours": {"Ba1": "8 P (2 at 3.30, 4 at 3.44 and 2 at 3.45 Å) and 4 Au at 3.42 Å", "Ba2": "8 P at 3.22 to 3.47 Å and 4 Au (1 at 3.32, 1 at 3.41 and 2 at 3.45 Å)", "Au": "3 P (1 at 2.46 and 2 at 2.54 Å) [AuP₃ trigonal plane]", "P1": "1 P at 2.29 Å, 2 Au at 2.54 Å and 6 Ba at 3.34 to 3.47 Å", "P2": "2 P at 2.42 Å, 1 Au at 2.46 Å and 6 Ba at 3.22 to 3.47 Å"}, "lowest_mixture_of_other_formulas": [{"formula": "BaAuP", "space_group": "P6_3/mmc", "share_of_atoms": 0.667, "formation_energy_eV_per_atom": -1.039, "structure_is_from": "the Materials Project"}, {"formula": "BaP2", "space_group": "P2_1/c", "share_of_atoms": 0.333, "formation_energy_eV_per_atom": -1.016, "structure_is_from": "the Materials Project"}], "energy_above_that_mixture_meV_per_atom": 88}, "structure": {"cell": {"a": 11.79, "b": 4.41, "c": 8.556, "beta": 93.83}, "sites": [["Ba", "2a", 0, 0, 0], ["Ba", "4i", 0.3349, 0, 0.3281], ["Au", "4i", 0.3891, 0, 0.7242], ["P", "4i", 0.0597, 0, 0.3999], ["P", "4i", 0.2759, 0, 0.9558]], "relaxed_in": "r²SCAN+rVV10", "before_relaxation": {"source": "a calculated one from the Alexandria database", "space_group": "C2/m", "cell": {"a": 11.888, "b": 4.514, "c": 8.628, "beta": 93.95}, "sites": [["Ba", "2a", 0, 0, 0], ["Ba", "4i", 0.3354, 0, 0.3296], ["Au", "4i", 0.3862, 0, 0.727], ["P", "4i", 0.0581, 0, 0.3978], ["P", "4i", 0.2737, 0, 0.9601]]}}, "notes_on_the_results": {"notes": ["Through its 8 P, Ba1 shares faces with 6 Ba, edges with 6 Ba and 4 Au, and corners with 8 Ba and 2 Au. Through its 8 P, Ba2 shares faces with 6 Ba, edges with 6 Ba and 4 Au, and corners with 8 Ba and 5 Au. Through its 3 P, Au shares edges with 6 Ba, and corners with 6 Ba and 2 Au (Au–P–Au 121°).", "No lower state came from starting with parallel or opposed spins."], "on_the_method": {"known_error": "On compounds with a large volume per atom in our tests, it missed measured formation enthalpies by 0.06 eV per atom and volumes by 1.7% on average. Its competing phases and elements may have used any of our builds. Put on one zero, their energies agreed within 0.13 meV per atom in nine of ten, but about one magnetic run in fifty ended in another state."}}, "run_times": {"relaxation_and_ground_state": ["The learned potential PET-MAD, first guess at the structure, which DFT may not use (9 atoms): 11 s on 4 vCPUs (Intel Xeon).", "r²SCAN+rVV10 single point, 4 runs (9 atoms): from 7 s (50 k-points, spin-polarised) to 12 s (192 k-points, light settings) on 4 vCPUs (Intel Xeon), summing to 40 s.", "r²SCAN+rVV10 single point, 8 runs: from 7 s (9 atoms, 162 k-points, spin-polarised, light settings) to 24 s (18 atoms, 96 k-points, spin-polarised, light settings) on 16 vCPUs (AMD EPYC), summing to 95 s.", "r²SCAN+rVV10 relaxation, 2 runs (9 atoms): 11 s (200 k-points, 6 steps) and 22 s (432 k-points, 7 steps) on 16 vCPUs (AMD EPYC).", "r²SCAN+rVV10 single point with band energies (9 atoms, 225 k-points, bands at 264 k-points): 11 s on 16 vCPUs (AMD EPYC).", "r²SCAN+rVV10 single point with density of states (9 atoms, 96 k-points, 768-point k-mesh for the density of states): 9 s on 16 vCPUs (AMD EPYC).", "r²SCAN+rVV10+SOC single point with density of states (9 atoms, 96 k-points, 768-point k-mesh for the density of states): 33 s on 16 vCPUs (AMD EPYC).", "Together these used 52 vCPU-minutes."]}}